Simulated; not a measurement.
{"material": "monolayer SnO on Mo(110)", "family": "contacts to monolayer semiconductors", "design": {"channel": "SnO", "contact": "Mo", "face": null}, "system": "monolayer SnO on Mo(110)", "channel": "SnO", "contact": "Mo", "contact_structure": "bcc", "contact_face": "(110)", "method": "One unstrained sheet on a slab of the contact, relaxed in r²SCAN+rVV10 by our DFT code, with 0.1 eV of Gaussian smearing, from a structure that the learned potential PET-MAD had chosen and relaxed. The Fermi level and the electrostatic potential are from r²SCAN+rVV10 single points in our DFT code. The work of separation is from r²SCAN+rVV10 single points on the whole and its two parts, in our DFT code. The free sheet's HSE06 band edges, from our DFT code, with corrections for spin–orbit coupling and the k-mesh from r²SCAN+rVV10 in VASP 6.6.1 (our patched build), are placed by the electrostatic potential at the sheet's innermost atoms. The values are the cells' weighted mean. The sheet can shift the work function even of this contact's underside, so that is taken from a single point on each bare slab, with the contact's atoms left in place, in r²SCAN+rVV10 in our DFT code. The change in the vacuum level is counted from that bare underside too, so it includes any change that the sheet makes by moving the contact's top atoms.", "check_against_measurements": {"summary": "Against published spectra of 18 monolayers on clean conductors (such as those of Bruix et al.), hole barriers were 0.20 eV off (root mean square, and 0.64 at worst), and the change from one channel to another 0.13 eV off, while three monolayer transistors' electron barriers (Xing et al. and Liu et al.) were 0.16 to 0.63 eV under the calculated ones. The change from one contact to another is much less sure: in those spectra it was 0.23 eV off, no better than predicting no change (0.20), and in devices, mostly of thicker flakes that were calculated as one sheet, it was 0.34 eV off against 0.42, a gain that rests on one laboratory's series, with only 5 of 14 large calculated changes measured at half their size or more. One more measured contact gave no result, as its relaxation didn't settle. A later comparison, with one spectrum each of MoSSe, WSSe, PtTe₂, phosphorene, arsenene and PbI₂ (such as that of Sakano et al.), was worse: their hole barriers were 0.38 eV off (0.73 for phosphorene), and a change of channel 0.41 eV, against 0.73 for predicting none. Beyond those, only the dichalcogenides of Mo and W, PtSe₂, InSe and GaSe were compared. The other properties, the metallic compounds and most of the other contacts weren't.", "properties": {"electron barrier": {"bar": "missed, with an error of 0.23 eV in a change of contact in spectra, against 0.20 for predicting no change, though it met the bar in devices and, over all the spectra, for a change of channel", "least_change_taken_as_resolved": "0.45 eV"}, "hole barrier": {"bar": "missed, with an error of 0.23 eV in a change of contact in spectra, against 0.20 for predicting no change, though it met the bar in devices and, over all the spectra, for a change of channel", "least_change_taken_as_resolved": "0.45 eV"}}, "failed": {"a barrier's change between two contacts, against spectra": "an error in a change of 0.23 eV, against a bar of 0.40 and 0.20 for predicting no change, though it beat that against devices"}}, "limits": "This is an ideal, clean and static contact to an undoped sheet, unlike a metal that is evaporated straight onto one. The free sheet's edges are moved rigidly, which leaves out the contact's screening of the gap and the mixing of their states. Barriers read from transistors can be far lower. Only pure Fe, Co and Ni have spin, and no charge density wave is looked for, though a contact's free top layer can relax into one. A thin slab's work function and the change in its vacuum level swing with its thickness, and the sheet can settle differently on each slab. Here the two slabs' changes are 0.12 eV apart (2.5% of the work function).", "caution": "Some of these results are doubtful; see the notes after them.", "definitions": "The electron barrier is the sheet's conduction edge less the Fermi level, and the hole barrier the Fermi level less its valence edge. The spacing is between the two facing planes of atoms. The work of separation parts the two without letting either relax.", "free_sheet": {"structure": "litharge type", "lattice_A": [3.755, 3.755], "ionisation_energy_eV": 6.131, "electron_affinity_eV": 2.143}, "values": {"electron_barrier_eV": 1.776, "hole_barrier_eV": 2.213, "work_function_of_slab_underside_eV": 4.697, "vacuum_level_change_on_adding_sheet_eV": -0.707, "rigid_work_of_separation_J_per_m2": 1.755, "spacing_between_outer_planes_A": 2.573}, "cells": [{"contact_thickness": "4 planes", "contact_strains": [0.0213, -0.0122], "area_A2": 70.5, "weight": 0.5, "values": {"electron_barrier_eV": 1.78, "hole_barrier_eV": 2.208, "work_function_of_slab_underside_eV": 4.763, "vacuum_level_change_on_adding_sheet_eV": -0.767, "rigid_work_of_separation_J_per_m2": 1.768, "spacing_between_outer_planes_A": 2.571}, "largest_force_eV_per_A": 0.032, "structure_from_learned_potential": {"cell_A": [[3.755, 3.755, 0.0], [-11.265, 7.51, 0.0], [0.0, 0.0, 25.49]], "symbols": ["Sn", "Sn", "O", "O", "Sn", "Sn", "O", "O", "Sn", "Sn", "O", "O", "Sn", "Sn", "O", "O", "Sn", "Sn", "O", "O", "Mo", "Mo", "Mo", "Mo", "Mo", "Mo", "Mo", "Mo", "Mo", "Mo", "Mo", "Mo", "Mo", "Mo", "Mo", "Mo", "Mo", "Mo", "Mo", "Mo", "Mo", "Mo", "Mo", "Mo", "Mo", "Mo", "Mo", "Mo", "Mo", "Mo", "Mo", "Mo", "Mo", "Mo", "Mo", "Mo", "Mo", "Mo", "Mo", "Mo"], "positions_A": [[-12.384, 14.967, 18.462], [-10.5, 16.85, 16.127], [-12.39, 16.842, 17.322], [-10.499, 14.961, 17.297], [-8.577, 11.177, 18.448], [-6.776, 13.106, 16.122], [-8.591, 13.111, 17.353], [-6.756, 11.223, 17.184], [-8.622, 14.99, 18.49], [-6.72, 16.835, 16.156], [-8.628, 16.844, 17.215], [-6.729, 15.002, 17.351], [-4.886, 7.514, 18.398], [-2.945, 9.342, 16.074], [-4.848, 9.364, 17.137], [-2.992, 7.45, 17.273], [-4.853, 11.21, 18.346], [-3.0, 13.105, 15.948], [-4.869, 13.087, 17.189], [-2.963, 11.23, 17.151], [0.723, 2.642, 13.561], [-0.021, -0.006, 13.569], [-1.491, 4.134, 13.541], [-2.256, 1.487, 13.574], [-3.744, 5.649, 13.559], [-4.508, 3.012, 13.544], [-5.994, 7.149, 13.575], [-6.732, 4.496, 13.563], [-8.268, 8.622, 13.552], [-9.007, 6.008, 13.546], [2.253, 3.192, 11.383], [-9.763, 8.073, 11.383], [0.0, 4.694, 11.383], [-0.751, 2.065, 11.383], [-2.253, 6.196, 11.383], [-3.004, 3.567, 11.383], [-4.506, 7.698, 11.383], [-5.257, 5.069, 11.383], [-6.759, 9.199, 11.383], [-7.51, 6.571, 11.383], [0.0, 0.0, 9.133], [-8.261, 8.636, 9.133], [-2.253, 1.502, 9.133], [0.751, 2.628, 9.133], [-4.506, 3.004, 9.133], [-1.502, 4.13, 9.133], [-6.759, 4.506, 9.133], [-3.755, 5.632, 9.133], [-9.012, 6.008, 9.133], [-6.008, 7.134, 9.133], [-9.763, 8.073, 7.0], [-6.759, 9.199, 7.0], [-0.751, 2.065, 7.0], [2.253, 3.192, 7.0], [-3.004, 3.567, 7.0], [0.0, 4.694, 7.0], [-5.257, 5.069, 7.0], [-2.253, 6.196, 7.0], [-7.51, 6.571, 7.0], [-4.506, 7.698, 7.0]]}, "structure_after_dft": {"cell_A": [[3.755, 3.755, 0.0], [-11.265, 7.51, 0.0], [0.0, 0.0, 25.49]], "symbols": ["Sn", "Sn", "O", "O", "Sn", "Sn", "O", "O", "Sn", "Sn", "O", "O", "Sn", "Sn", "O", "O", "Sn", "Sn", "O", "O", "Mo", "Mo", "Mo", "Mo", "Mo", "Mo", "Mo", "Mo", "Mo", "Mo", "Mo", "Mo", "Mo", "Mo", "Mo", "Mo", "Mo", "Mo", "Mo", "Mo", "Mo", "Mo", "Mo", "Mo", "Mo", "Mo", "Mo", "Mo", "Mo", "Mo", "Mo", "Mo", "Mo", "Mo", "Mo", "Mo", "Mo", "Mo", "Mo", "Mo"], "positions_A": [[-12.41, 14.755, 18.483], [-10.57, 16.685, 16.148], [-12.513, 16.6, 17.369], [-10.497, 14.852, 17.334], [-8.38, 11.206, 18.458], [-6.592, 13.158, 16.152], [-8.498, 13.096, 17.325], [-6.537, 11.343, 17.229], [-8.564, 14.923, 18.485], [-6.636, 16.747, 16.162], [-8.591, 16.701, 17.152], [-6.592, 14.95, 17.434], [-4.957, 7.305, 18.459], [-3.022, 9.127, 16.137], [-4.835, 9.235, 17.34], [-3.082, 7.174, 17.387], [-4.714, 11.205, 18.368], [-2.849, 13.043, 15.944], [-4.6, 13.156, 17.189], [-2.932, 11.088, 17.073], [0.725, 2.631, 13.568], [-0.006, -0.018, 13.528], [-1.507, 4.131, 13.508], [-2.293, 1.479, 13.546], [-3.714, 5.654, 13.546], [-4.495, 3.008, 13.509], [-6.024, 7.156, 13.536], [-6.732, 4.501, 13.567], [-8.291, 8.623, 13.516], [-9.044, 5.994, 13.553], [2.253, 3.192, 11.353], [-9.763, 8.073, 11.353], [0.0, 4.694, 11.353], [-0.751, 2.065, 11.353], [-2.253, 6.196, 11.353], [-3.004, 3.567, 11.353], [-4.506, 7.698, 11.353], [-5.257, 5.069, 11.353], [-6.759, 9.199, 11.353], [-7.51, 6.571, 11.353], [0.0, 0.0, 9.129], [-8.261, 8.636, 9.129], [-2.253, 1.502, 9.129], [0.751, 2.628, 9.129], [-4.506, 3.004, 9.129], [-1.502, 4.13, 9.129], [-6.759, 4.506, 9.129], [-3.755, 5.632, 9.129], [-9.012, 6.008, 9.129], [-6.008, 7.134, 9.129], [-9.763, 8.073, 6.999], [-6.759, 9.199, 6.999], [-0.751, 2.065, 6.999], [2.253, 3.192, 6.999], [-3.004, 3.567, 6.999], [0.0, 4.694, 6.999], [-5.257, 5.069, 6.999], [-2.253, 6.196, 6.999], [-7.51, 6.571, 6.999], [-4.506, 7.698, 6.999]]}}, {"contact_thickness": "5 planes", "contact_strains": [0.0213, -0.0122], "area_A2": 70.5, "weight": 0.5, "values": {"electron_barrier_eV": 1.771, "hole_barrier_eV": 2.217, "work_function_of_slab_underside_eV": 4.63, "vacuum_level_change_on_adding_sheet_eV": -0.647, "rigid_work_of_separation_J_per_m2": 1.742, "spacing_between_outer_planes_A": 2.575}, "largest_force_eV_per_A": 0.031, "structure_from_learned_potential": {"cell_A": [[3.755, 3.755, 0.0], [-11.265, 7.51, 0.0], [0.0, 0.0, 27.723]], "symbols": ["Sn", "Sn", "O", "O", "Sn", "Sn", "O", "O", "Sn", "Sn", "O", "O", "Sn", "Sn", "O", "O", "Sn", "Sn", "O", "O", "Mo", "Mo", "Mo", "Mo", "Mo", "Mo", "Mo", "Mo", "Mo", "Mo", "Mo", "Mo", "Mo", "Mo", "Mo", "Mo", "Mo", "Mo", "Mo", "Mo", "Mo", "Mo", "Mo", "Mo", "Mo", "Mo", "Mo", "Mo", "Mo", "Mo", "Mo", "Mo", "Mo", "Mo", "Mo", "Mo", "Mo", "Mo", "Mo", "Mo", "Mo", "Mo", "Mo", "Mo", "Mo", "Mo", "Mo", "Mo", "Mo", "Mo"], "positions_A": [[-12.384, 14.969, 20.696], [-10.5, 16.853, 18.36], [-12.391, 16.844, 19.556], [-10.5, 14.962, 19.531], [-8.578, 11.179, 20.684], [-6.776, 13.107, 18.358], [-8.591, 13.112, 19.588], [-6.756, 11.224, 19.42], [-8.622, 14.992, 20.723], [-6.72, 16.837, 18.392], [-8.63, 16.846, 19.448], [-6.729, 15.004, 19.586], [-4.886, 7.515, 20.634], [-2.946, 9.345, 18.309], [-4.85, 9.366, 19.372], [-2.993, 7.452, 19.508], [-4.854, 11.211, 20.583], [-3.001, 13.106, 18.185], [-4.87, 13.089, 19.425], [-2.964, 11.232, 19.388], [0.724, 2.639, 15.796], [-0.02, -0.007, 15.804], [-1.491, 4.131, 15.776], [-2.255, 1.485, 15.809], [-3.747, 5.646, 15.794], [-4.51, 3.008, 15.779], [-5.992, 7.147, 15.81], [-6.734, 4.494, 15.799], [-8.268, 8.62, 15.787], [-9.004, 6.007, 15.782], [2.253, 3.192, 13.615], [-9.763, 8.073, 13.615], [0.0, 4.694, 13.615], [-0.751, 2.065, 13.615], [-2.253, 6.196, 13.615], [-3.004, 3.567, 13.615], [-4.506, 7.698, 13.615], [-5.257, 5.069, 13.615], [-6.759, 9.199, 13.615], [-7.51, 6.571, 13.615], [0.0, 0.0, 11.373], [-8.261, 8.636, 11.373], [-2.253, 1.502, 11.373], [0.751, 2.628, 11.373], [-4.506, 3.004, 11.373], [-1.502, 4.13, 11.373], [-6.759, 4.506, 11.373], [-3.755, 5.632, 11.373], [-9.012, 6.008, 11.373], [-6.008, 7.134, 11.373], [-9.763, 8.073, 9.134], [-6.759, 9.199, 9.134], [-0.751, 2.065, 9.134], [2.253, 3.192, 9.134], [-3.004, 3.567, 9.134], [0.0, 4.694, 9.134], [-5.257, 5.069, 9.134], [-2.253, 6.196, 9.134], [-7.51, 6.571, 9.134], [-4.506, 7.698, 9.134], [-8.261, 8.636, 7.0], [-9.012, 6.008, 7.0], [0.751, 2.628, 7.0], [0.0, 0.0, 7.0], [-1.502, 4.13, 7.0], [-2.253, 1.502, 7.0], [-3.755, 5.632, 7.0], [-4.506, 3.004, 7.0], [-6.008, 7.134, 7.0], [-6.759, 4.506, 7.0]]}, "structure_after_dft": {"cell_A": [[3.755, 3.755, 0.0], [-11.265, 7.51, 0.0], [0.0, 0.0, 27.723]], "symbols": ["Sn", "Sn", "O", "O", "Sn", "Sn", "O", "O", "Sn", "Sn", "O", "O", "Sn", "Sn", "O", "O", "Sn", "Sn", "O", "O", "Mo", "Mo", "Mo", "Mo", "Mo", "Mo", "Mo", "Mo", "Mo", "Mo", "Mo", "Mo", "Mo", "Mo", "Mo", "Mo", "Mo", "Mo", "Mo", "Mo", "Mo", "Mo", "Mo", "Mo", "Mo", "Mo", "Mo", "Mo", "Mo", "Mo", "Mo", "Mo", "Mo", "Mo", "Mo", "Mo", "Mo", "Mo", "Mo", "Mo", "Mo", "Mo", "Mo", "Mo", "Mo", "Mo", "Mo", "Mo", "Mo", "Mo"], "positions_A": [[-12.446, 14.763, 20.705], [-10.6, 16.689, 18.37], [-12.561, 16.606, 19.595], [-10.524, 14.867, 19.565], [-8.387, 11.245, 20.686], [-6.599, 13.197, 18.378], [-8.5, 13.131, 19.547], [-6.534, 11.373, 19.451], [-8.58, 14.952, 20.711], [-6.65, 16.773, 18.387], [-8.615, 16.715, 19.368], [-6.6, 14.988, 19.668], [-4.986, 7.316, 20.679], [-3.055, 9.139, 18.357], [-4.838, 9.264, 19.585], [-3.12, 7.17, 19.609], [-4.711, 11.246, 20.588], [-2.85, 13.1, 18.18], [-4.606, 13.199, 19.412], [-2.944, 11.128, 19.263], [0.719, 2.625, 15.783], [-0.014, -0.022, 15.752], [-1.501, 4.133, 15.735], [-2.294, 1.489, 15.767], [-3.72, 5.646, 15.761], [-4.506, 3.0, 15.733], [-6.022, 7.153, 15.75], [-6.736, 4.504, 15.79], [-8.292, 8.626, 15.732], [-9.045, 5.991, 15.786], [2.253, 3.192, 13.592], [-9.763, 8.073, 13.592], [0.0, 4.694, 13.592], [-0.751, 2.065, 13.592], [-2.253, 6.196, 13.592], [-3.004, 3.567, 13.592], [-4.506, 7.698, 13.592], [-5.257, 5.069, 13.592], [-6.759, 9.199, 13.592], [-7.51, 6.571, 13.592], [0.0, 0.0, 11.37], [-8.261, 8.636, 11.37], [-2.253, 1.502, 11.37], [0.751, 2.628, 11.37], [-4.506, 3.004, 11.37], [-1.502, 4.13, 11.37], [-6.759, 4.506, 11.37], [-3.755, 5.632, 11.37], [-9.012, 6.008, 11.37], [-6.008, 7.134, 11.37], [-9.763, 8.073, 9.137], [-6.759, 9.199, 9.137], [-0.751, 2.065, 9.137], [2.253, 3.192, 9.137], [-3.004, 3.567, 9.137], [0.0, 4.694, 9.137], [-5.257, 5.069, 9.137], [-2.253, 6.196, 9.137], [-7.51, 6.571, 9.137], [-4.506, 7.698, 9.137], [-8.261, 8.636, 7.02], [-9.012, 6.008, 7.02], [0.751, 2.628, 7.02], [0.0, 0.0, 7.02], [-1.502, 4.13, 7.02], [-2.253, 1.502, 7.02], [-3.755, 5.632, 7.02], [-4.506, 3.004, 7.02], [-6.008, 7.134, 7.02], [-6.759, 4.506, 7.02]]}}], "notes_on_the_results": {"notes": ["the sheet is chemically bound, by over 1 J/m², so mixed states may lie in its gap, and the barriers only say where the free sheet's edges would lie"]}, "run_times": ["starting structure from the learned potential PET-MAD, 2 runs (60 to 70 atoms): 36 to 39 s each on 16 vCPUs (AMD EPYC).", "r²SCAN+rVV10 relaxation in our DFT code, 2 runs (60 to 70 atoms): 496 to 672 s each on 16 vCPUs (AMD EPYC).", "r²SCAN+rVV10 single point in our DFT code (60 atoms): 106 s on 16 vCPUs (AMD EPYC).", "r²SCAN+rVV10 single points on the whole and its two parts in our DFT code, 2 runs (60 to 70 atoms): 162 to 312 s each on 16 vCPUs (AMD EPYC).", "r²SCAN+rVV10 single point in our DFT code (70 atoms): 123 s on 60 vCPUs (AMD EPYC).", "single point in r²SCAN+rVV10, in our DFT code, 2 runs (40 to 50 atoms): 67 to 107 s each on 8 vCPUs (AMD EPYC)."]}